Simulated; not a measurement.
{"formula": "Sb2S3", "space_group": "Pnma", "property": "the optical frequencies, with the atoms that move in each", "method": {"name": "lattice dynamics at Γ, starting from the crystal as relaxed in RPBE", "program": "our DFT code", "run_in": "RPBE", "as_run": ["Our DFT code calculated the vibrations at Γ by perturbation theory in RPBE, for the relaxed crystal."], "in_general": "The harmonic frequencies at the zone centre of the primitive cell are calculated in the ground state's own method and magnetic order, for a metal or an insulator. They leave out the longitudinal shift, anharmonicity and the rest of the zone, so they can't show that a crystal is stable. Against 15 or more crystals' measurements, r²SCAN's and HSE06's highest frequency was typically 2 or 3% off, more if soft. Our DFT code gives the force constants, or VASP the forces on displaced atoms, from which our own scripts take them. The scripts impose the crystal's symmetry and the acoustic sum rule, and find the modes."}, "notes": ["Our DFT code calculated the vibrations at Γ by perturbation theory in RPBE, for the relaxed crystal."], "caution": "Some of these results are doubtful; see the notes after them.", "structure": {"cell": {"a": 15.189, "b": 3.894, "c": 11.482}, "sites": [["Sb", "4c", 0.0376, 0.25, 0.1652], ["Sb", "4c", 0.3895, 0.25, 0.9628], ["S", "4c", 0.0374, 0.25, 0.6237], ["S", "4c", 0.1632, 0.25, 0.3141], ["S", "4c", 0.3924, 0.25, 0.5538]], "relaxed_in": "RPBE", "starting_structure": "a measured one from the Crystallography Open Database"}, "values": {"lowest_optical_vibration_at_Γ_in_cm⁻¹": -5, "highest_vibration_at_Γ_without_the_longitudinal_shift_in_cm⁻¹": 343}, "notes_on_the_results": {"notes": ["Optical vibrations at Γ in cm⁻¹, each with the element that has the largest share of its kinetic energy: 5i (72% Sb), 9 (72% Sb), 11 (72% Sb), 30 (80% Sb), 31 (80% Sb), 39 (66% Sb), 39 (66% Sb), 43 (96% Sb), 43 (96% Sb), 45 (91% Sb), 45 (91% Sb), 54 (87% Sb), 54 (87% Sb), 59 (79% Sb), 61 (78% Sb), 72 (70% Sb), 72 (71% Sb), 96 (81% Sb), 98 (80% Sb), 103 (78% S), 104 (78% S), 107 (74% Sb), 107 (75% Sb), 112 (68% S), 112 (68% S), 133 (87% S), 134 (86% S), 165 (94% S), 166 (94% S), 167 (100% S), 167 (100% S), 184 (100% S), 184 (100% S), 185 (95% S), 185 (95% S), 197 (87% S), 198 (89% S), 209 (86% S), 209 (86% S), 214 (89% S), 214 (89% S), 230 (84% S), 230 (85% S), 242 (83% S), 244 (82% S), 253 (80% S), 254 (81% S), 283 (88% S), 285 (88% S), 293 (78% S), 296 (78% S), 306 (81% S), 308 (80% S), 316 (84% S), 316 (84% S), 340 (78% S), 343 (78% S). In a polar crystal these are the transverse frequencies.", "The lowest frequency is too near zero to tell whether the crystal would distort, since for such a vibration a real one under 20 cm⁻¹ can't be told from an imaginary one.", "By site, the lowest vibration's kinetic energy is 36% Sb2 and 35% Sb1.", "With an imaginary vibration, no element's frequency in step with its copies is given, nor the root mean square of all."], "on_the_method": {"caveats": ["The lowest frequency is too near zero to tell whether the crystal would distort, since for such a vibration a real one under 20 cm⁻¹ can't be told from an imaginary one.", "Its layers, chains or molecules are all but unbound in this functional, so its volume probably depends on where the relaxation stopped."]}}, "run_times": {"this_calculation": ["Our DFT code, RPBE DFPT Γ-point phonons with their ground state, 2 runs (20 atoms): 3.6 min (32 k-points) and 20 min (162 k-points) on 16 vCPUs."]}}